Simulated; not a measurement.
{"formula": "SrTe", "space_group": "Fm-3m", "property": "the elastic constants, and the bulk, shear and Young's moduli", "method": {"name": "small strains, starting from the crystal as relaxed in r²SCAN", "program": "VASP 6.6.1", "run_in": "r²SCAN", "as_run": ["VASP strained the relaxed crystal, in r²SCAN."], "in_general": "The cell is strained slightly along each independent direction, its atoms are relaxed, and the elastic constants are read from the stresses, in the ground state's own method and magnetic order. The moduli are Hill's means for a dense polycrystal at 0 K. They say how a perfect crystal gives at first, and nothing of when it yields or breaks. Our DFT code, VASP or ABINIT gives the forces and stresses, and our own scripts fit the constants to them. Outside our DFT code they also relax the atoms, and they correct VASP's stress for its cutoff."}, "notes": ["VASP strained the relaxed crystal, in r²SCAN."], "values": {"bulk_modulus_in_GPa": 35, "shear_modulus_in_GPa": 22, "Young's_modulus_in_GPa": 55}, "structure": {"cell": {"a": 6.707}, "sites": [["Sr", "4a", 0, 0, 0], ["Te", "4b", 0.5, 0.5, 0.5]], "relaxed_in": "r²SCAN", "starting_structure": "a calculated one from the Materials Project"}, "notes_on_the_results": {"notes": ["Elastic constants in GPa (atoms relaxed under strains of about 1%): C₁₁ = 82.4, C₁₂ = 11.3, C₄₄ = 16.3.", "A polycrystal, by Hill's mean: bulk modulus 35.0 GPa, shear modulus 22.4 GPa, Young's modulus 55.5 GPa, Poisson's ratio 0.24."]}, "run_times": {"this_calculation": ["The learned potential PET-OMat, finite-difference Hessian to precondition DFT's relaxation, 2 runs (2 atoms): 1 s each on 4 vCPUs (AMD EPYC).", "VASP, r²SCAN relaxation in a fixed cell for the elastic constants, 2 runs (2 atoms, 6×6×6 k-mesh, 1 step): 19 to 22 s each on 4 vCPUs (AMD EPYC).", "Together these used 2.9 vCPU-minutes."]}}